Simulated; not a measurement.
{"formula": "CaZnOS", "space_group": "P6_3mc", "property": "point defect", "of": {"defect": "La on Ca's site"}, "method": {"name": "r²SCAN supercell at one k-point, searched from several starting structures in PBEsol, corrected for its size, and set against HSE06's band edges", "program": "VASP 6.6.1, with our DFT code for the band edges and the permittivity, and pydefect 0.10.1 for the correction"}, "notes": ["Charges from +1 to −1 were calculated, in a supercell of 56 atoms whose images lie 9.9 Å apart. There, at one mean-value k-point, away from Γ, VASP relaxed ten defect structures with PBEsol, and then, with r²SCAN, the best at each charge that the defect held. A relaxation stops, often at its first step in the second functional, once it is predicted to gain under 4 meV more in the first or 8 meV in the second, and that gain is counted. One that runs out of steps may have up to 50 meV left. The size correction (after Kumagai and Oba) uses a static permittivity of 10.3.", "The remaining notes are on the crystal's structure and ground state.", "The gap in r²SCAN is typically 20 to 30% too narrow, by our tests."], "caution": "Some of these results are doubtful; see the notes after them.", "structure": {"cell": {"a": 3.75, "c": 11.333}, "sites": [["Ca", "2b", "1/3", "2/3", 0], ["Zn", "2a", 0, 0, 0.229], ["O", "2a", 0, 0, 0.0616], ["S", "2b", "1/3", "2/3", 0.3107]], "relaxed_in": "r²SCAN", "starting_structure": "a calculated one from the Materials Project"}, "values": {"host_band_gap_eV": 4.04, "stable_charges": [1, -1], "further_charges_may_be_stable": true, "transition_levels": [{"charges": "+1/-1", "above_valence_band_eV": 3.94, "below_conduction_band_eV": 0.1}], "formation_energy_with_fermi_level_at_valence_band_top_eV": {"+1": -2.03, "-1": 5.85}, "formation_energy_with_fermi_level_in_mid_gap_eV": -0.01, "growth_for_these_energies": {"favours_the_defect": "most", "chemical_potentials_from_elements_at_0_K_eV": {"La": -4.19, "Ca": -2.96}, "in_equilibrium_with": ["the phases into which the crystal would decompose, in its place", "elemental Zn", "solid CaO from the Materials Project", "solid ZnS from the Materials Project", "solid La₂O₂S from the Materials Project"]}}, "ground_state": {"method": "r²SCAN", "program": "our DFT code", "energy_above_hull_meV_per_atom": 5, "magnetic_order": "none"}, "notes_on_the_results": {"notes": ["Aligned by the mean electrostatic potential, HSE06's valence-band top lies 0.49 eV below r²SCAN's, and its conduction-band bottom 0.15 eV above r²SCAN's, whose gap is 3.40 eV with the supercell's settings. Unless it is said below, a deep level stays put while those edges move, so its depth changes by that edge's shift.", "The level (+1/−1) takes more than one electron at once, but there the charge 0 lies 0.06 eV higher by a hydrogen-like estimate, so near that a negative U isn't shown.", "At a charge of +1, it has 3 O at 2.29 Å and 3 S at 3.12 Å, where Ca had 3 O at 2.28 Å and 3 S at 3.05 Å. At a charge of −1, it has 3 O at 2.29 to 2.32 Å and 3 S at 3.16 to 3.23 Å, where Ca had 3 O at 2.28 Å and 3 S at 3.05 Å, and lies 0.3 Å off the site, and one Zn atom has moved 1.3 Å towards the defect's site.", "These energies put the crystal 5 meV per atom above its competing phases of other formulas, which is within the functional's error, so it is taken as level with them, which narrows the chemical potentials' range or fixes them.", "Where La has a partly filled d or f shell, its levels are less sure, since r²SCAN misplaces such a shell. At a charge of −1 the extra electrons spread widely from each of the search's usual starting structures that settled in PBEsol, whose conduction band lies too low. So three distorted starting structures were relaxed again at a k-point where that band lies 0.74 eV higher. The lowest structure that kept those electrons localised was relaxed in r²SCAN at the usual k-point, and kept them there too.", "O₂ is taken as no richer than at 1000 K and 1 bar, and all else is at 0 K. With the Fermi level less than 2.03 eV above the valence-band top its energy is below zero, so it would form until it had pushed the Fermi level back.", "The level (+1/−1) lies so near the conduction-band bottom that the charge −1 may not be stable. This La has its usual valence at a charge of +1, so at −1 the last electrons may be trapped on the host's atoms beside it. Only the nearest neighbours are listed, so longer bonds may be left out. HSE06 often makes so wide a gap too narrow, by a few tenths of an eV or, in the widest, by over 2 eV, so levels may lie further from one edge or both than is given, and one just inside the true gap may be missed. The edges' error also passes into the formation energies of charged states, and of those with a shallow or localised carrier."], "on_the_method": {"known_error": "Twenty donors' levels were 0.15 eV from measured ones on average, but the seven deeper than 0.1 eV were 0.4 off and the worst 1.4; formation energies were 0.5 eV off for Schottky and Frenkel pairs, nearly all in halides, and a like calculation of neutral oxygen vacancies was 0.8 eV off."}}, "run_times": {"this_property": ["Our DFT code, r²SCAN single point (8 atoms, 72 k-points): 8 s on 4 vCPUs (Intel Xeon Platinum 8223CL).", "Our DFT code, HSE06 single point (8 atoms, 50 k-points): 16 s on 16 vCPUs (Intel Xeon).", "Our DFT code, r²SCAN single point with band energies (8 atoms, 192 k-points, bands at 4 k-points): 11 s on 4 vCPUs (Intel Xeon).", "Our DFT code, r²SCAN DFPT Γ-point phonons, permittivity and Born charges with their ground state (8 atoms, 72 k-points, further k-points of its own for the field's response): 42 s on 4 vCPUs (AMD EPYC).", "pydefect, finite-size charge corrections, 15 runs: 2 to 4 s each on 4 vCPUs, summing to 37 s.", "Its runs, timed or not, include those on the perfect crystal, and any on an element, but not those behind its hull of competing phases."]}}